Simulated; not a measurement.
{"formula": "KCrO3(IO3)", "space_group": "P2_1/c", "property": "relaxed structure and formation energy", "method": {"name": "r²SCAN+rVV10", "program": "dft", "known_error": "On layered crystals in our tests, it missed measured formation enthalpies by 0.08 eV per atom and volumes by 1.9% on average. Its competing phases and elements may have used any of our builds. Put on one zero, their energies agreed within 0.13 meV per atom in nine of ten, but about one magnetic run in fifty ended in another state."}, "notes": ["The values with spin–orbit coupling rest on a further run, with no atom moved. All the others leave it out.", "The hull is built from a list of measured and predicted phases of these elements, in the same method. Most of those were relaxed by a learned potential and then loosely by DFT, which in a few left the potential's cell as it was.", "In our tests the cohesive energies of 22 transition metals missed by 0.4 eV per atom on average, and a compound carries its elements' errors in proportion.", "A label such as O1 counts that element's sites, in the structure's order.", "Our list of phases has no other structure of this formula, so none was compared.", "In a chromate or an alkali metal's vanadate, the gap in r²SCAN+rVV10 can be too wide, as four were by 15 to 23% in our tests."], "values": {"formation_energy_eV_per_atom": -1.373, "energy_above_hull_meV_per_atom": 4, "cohesive_energy_eV_per_atom": 3.95, "band_gap_eV": 2.98, "gap_is_direct": false, "least_direct_gap_eV": 3.02, "density_g_per_cm3": 3.79, "volume_Å3_per_atom": 15.28, "magnetic_order": "none", "formation_energy_with_spin_orbit_eV_per_atom": -1.366, "band_gap_with_spin_orbit_eV": 2.97, "least_direct_gap_with_spin_orbit_eV": 3.01, "dimensions_of_bonding": 3, "is_polar": false, "nearest_neighbours_Å": {"Cr–O": 1.59, "I–O": 1.78, "K–O": 2.69}, "neighbours": {"K": "10 O at 2.69 to 3.35 Å [1 more O at 3.70 Å]", "Cr": "4 O at 1.59 to 1.79 Å [CrO₄ tetrahedron, uneven bonds]", "I": "4 O (3 at 1.78 to 1.93 and 1 at 2.44 Å) [IO₃ trigonal pyramid]", "O1": "1 Cr at 1.60 Å and 3 K (1 at 2.73, 1 at 2.94 and 1 at 2.96 Å)", "O2": "1 Cr at 1.59 Å and 2 K at 2.69 and 2.79 Å", "O3": "1 I at 1.78 Å and 3 K (1 at 2.76, 1 at 2.81 and 1 at 3.35 Å)", "O4": "1 Cr at 1.62 Å and 1 K at 2.79 Å", "O5": "1 Cr at 1.79 Å and 1 I at 1.93 Å (Cr–O–I 130°)", "O6": "2 I at 1.83 and 2.44 Å (127° apart) and 1 K at 3.21 Å"}, "shortest_distances_of_other_pairs_Å": {"K–Cr": 3.41, "K–K": 3.95}, "lowest_mixture_of_other_formulas": [{"formula": "K2Cr(IO3)6", "space_group": "R-3", "share_of_atoms": 0.5, "formation_energy_eV_per_atom": -0.82, "structure_is_by_analogy": true}, {"formula": "K2Cr2O7", "space_group": "C2/c", "share_of_atoms": 0.356, "formation_energy_eV_per_atom": -2.057, "structure_is_from": "the Materials Project"}, {"formula": "KCr3O8", "space_group": "C2/m", "share_of_atoms": 0.111, "formation_energy_eV_per_atom": -2.084, "structure_is_from": "the Materials Project"}, {"formula": "O2", "space_group": "C2/m", "share_of_atoms": 0.032, "formation_energy_eV_per_atom": -0.068, "structure_is_from": "the Materials Project"}], "energy_above_that_mixture_meV_per_atom": 4}, "structure": {"cell": {"a": 8.964, "b": 4.61, "c": 13.905, "beta": 106.79}, "sites": [["K", "4e", 0.0918, 0.092, 0.1667], ["Cr", "4e", 0.2215, 0.527, 0.9747], ["I", "4e", 0.4296, 0.6499, 0.3375], ["O", "4e", 0.1216, 0.0948, 0.3675], ["O", "4e", 0.1161, 0.756, 0.5163], ["O", "4e", 0.2354, 0.5863, 0.2625], ["O", "4e", 0.2871, 0.2319, 0.554], ["O", "4e", 0.3841, 0.7262, 0.9585], ["O", "4e", 0.4511, 0.0152, 0.2927]], "relaxed_in": "r²SCAN+rVV10", "before_relaxation": {"source": "a calculated one from the Materials Project", "space_group": "P2_1/c", "cell": {"a": 9.368, "b": 4.872, "c": 14.307, "beta": 107.52}, "sites": [["K", "4e", 0.1002, 0.0894, 0.1644], ["Cr", "4e", 0.2234, 0.5372, 0.9715], ["I", "4e", 0.4293, 0.6676, 0.336], ["O", "4e", 0.121, 0.0819, 0.3662], ["O", "4e", 0.1233, 0.7498, 0.5129], ["O", "4e", 0.2431, 0.583, 0.2621], ["O", "4e", 0.2876, 0.2103, 0.5508], ["O", "4e", 0.3829, 0.722, 0.9544], ["O", "4e", 0.4437, 0.0114, 0.2873]]}}, "notes_on_the_results": {"notes": ["DFT reaches this structure both by itself and after a learned potential has taken the relaxation's first steps. No distortion of lower symmetry was looked for, except any that an order of spins or orbitals brings, so the crystal may be unstable against one.", "Through its 4 O, Cr shares a corner with 1 I. Through its 4 O, I shares corners with 1 Cr and 2 I (I–O–I 127°). That count leaves out K.", "The strongest bonds, judged by their lengths, form a three-dimensional network, which would be layers without the I–O bonds of 2.44 Å or more.", "The formation energy is relative to bcc K, antiferromagnetic bcc Cr, solid I₂ and O₂ molecules.", "The relaxed crystal is itself among the listed phases, one from the Materials Project, and the Materials Project or the COD lists a sample in its space group.", "No moments survive from a start with parallel spins.", "The band gap is indirect, from a point near k = (0.5, 0.23, 0) to a point near k = (0.17, 0, 0.08). The least direct gap lies at Γ. Here k is in the reciprocal axes of the conventional cell."]}, "run_times": {"relaxation_and_ground_state": ["The learned potential PET-OMat, first guess at the structure, which DFT may not use (36 atoms): 10 s on 4 vCPUs (Intel Xeon).", "r²SCAN+rVV10 single point, 3 runs (36 atoms): from 12 s (18 k-points, spin-polarised) to 19 s (80 k-points) on 16 vCPUs (AMD EPYC), summing to 45 s.", "r²SCAN+rVV10 single point (36 atoms, 12 k-points): 17 s on 4 vCPUs (AMD EPYC).", "r²SCAN+rVV10 relaxation, 3 runs (36 atoms): from 12 s (18 k-points, 2 steps) to 32 s (18 k-points, 11 steps) on 16 vCPUs (AMD EPYC), summing to 61 s.", "r²SCAN+rVV10 single point with band energies, 2 runs (36 atoms, 18 k-points): 16 s (bands at 24 k-points) and 33 s (bands at 74 k-points) on 16 vCPUs (AMD EPYC).", "r²SCAN+rVV10+SOC single point with band energies (36 atoms, 12 k-points, bands at 15 k-points): 32 s on 16 vCPUs (AMD EPYC).", "Together these used 52 vCPU-minutes."]}}